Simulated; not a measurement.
{"formula": "ZnAlSbTe", "space_group": "R3m", "property": "band gap", "method": {"name": "HSE06, without phonons or spin–orbit coupling, but for the values that name the coupling", "program": "dft", "known_error": "In our tests on 150 semiconductors to which it gave 1 to 4 eV, HSE06 missed the measured gap by 0.3 eV on average, and was up to about 1 eV too narrow in ionic ones."}, "notes": ["The change that spin–orbit coupling makes to the gap is from HSE06 made self-consistent with it.", "In our tests on 16 gaps under 4 eV, HSE06 with the coupling was 0.2 eV narrower than measured on average, and it can be 1 eV narrower in an ionic crystal."], "values": {"band_gap_eV": 2.05, "gap_type": "direct", "valence_top_at": "Γ", "conduction_bottom_at": "Γ", "least_direct_gap_eV": 2.05, "band_gap_with_spin_orbit_eV": 1.81, "least_direct_gap_with_spin_orbit_eV": 1.81}, "structure": {"cell": {"a": 4.33, "c": 21.199}, "sites": [["Zn", "3a", 0, 0, 0], ["Al", "3a", 0, 0, 0.4969], ["Sb", "3a", 0, 0, 0.1229], ["Te", "3a", 0, 0, 0.6226]], "relaxed_in": "r²SCAN+rVV10", "starting_structure": "a calculated one from the Alexandria database"}, "ground_state": {"method": "r²SCAN+rVV10", "program": "dft", "energy_above_hull_meV_per_atom": 9, "band_gap_eV": 1.63, "band_gap_with_spin_orbit_eV": 1.41, "magnetic_order": "none"}, "run_times": {"this_property": ["HSE06 single point, 2 runs (4 atoms): 4 s (32 k-points) and 10 s (108 k-points) on 16 vCPUs (AMD EPYC).", "HSE06+SOC single point (4 atoms, 32 k-points): 16 s on 16 vCPUs (AMD EPYC).", "Together these used 8.0 vCPU-minutes."]}}